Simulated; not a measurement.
{"formula": "V4O3F9", "space_group": "P1", "property": "electric field gradients and quadrupole couplings", "method": {"name": "r²SCAN+U (U = 1 eV on V)", "program": "dft", "known_error": "In our tests on 74 crystals, none a known magnet or with a U, 83 quadrupole couplings lay typically 10% from the measured ones, but small ones can be far off, and in four salts with nearly degenerate d orbitals Fe's Mössbauer splittings were mostly 1.6 to 3 times too large."}, "notes": ["The gradients are for atoms at rest. Vzz is the tensor's principal value of largest size. A coupling is the size of eQVzz/h, for the isotope's tabulated quadrupole moment Q (Stone, IAEA, INDC(NDS)-0833, 2021). A site's number counts its element's sites in the structure's order.", "The gradients are those of the magnetic state, whose order, uneven filling of the orbitals or slight distortion can give a site a gradient or an asymmetry that the structure's symmetry forbids. Where it makes a site's atoms differ, the largest is given. An NQR line leaves out the hyperfine field of that order, which would split it.", "The remaining notes are on the crystal's structure and ground state.", "In our tests on five chlorides and bromides, the gap in r²SCAN with a U was up to 1.5 eV too narrow. We have tested no fluoride, whose gap may be several eV too narrow.", "r²SCAN+U can choose the wrong magnetic order, or give one to a crystal that really has none."], "caution": "Some of these results are doubtful; see the notes after them.", "values": {"sites": {"V1": {"Vzz_1e21_V_per_m2": -1.32, "asymmetry": 0.6, "Vzz_axis": "at 83° to its shortest bond (to O)", "isotope": "51V", "quadrupole_coupling_size_MHz": 1.66, "highest_NQR_line_MHz": 0.343}, "V2": {"Vzz_1e21_V_per_m2": 0.71, "asymmetry": 0.77, "Vzz_axis": "towards a neighbouring O", "isotope": "51V", "quadrupole_coupling_size_MHz": 0.898, "highest_NQR_line_MHz": 0.18}, "V3": {"Vzz_1e21_V_per_m2": -8.83, "asymmetry": 0.34, "Vzz_axis": "at 68° to its shortest bond (to O)", "isotope": "51V", "quadrupole_coupling_size_MHz": 11.1, "highest_NQR_line_MHz": 2.35}, "V4": {"Vzz_1e21_V_per_m2": -1.59, "asymmetry": 0.99, "isotope": "51V", "quadrupole_coupling_size_MHz": 1.99, "highest_NQR_line_MHz": 0.383}, "V5": {"Vzz_1e21_V_per_m2": -3.79, "asymmetry": 0.17, "Vzz_axis": "at 90° to its shortest bond (to O)", "isotope": "51V", "quadrupole_coupling_size_MHz": 4.77, "highest_NQR_line_MHz": 1.02}, "V6": {"Vzz_1e21_V_per_m2": -12.5, "asymmetry": 0.04, "Vzz_axis": "towards a neighbouring O", "isotope": "51V", "quadrupole_coupling_size_MHz": 15.7, "highest_NQR_line_MHz": 3.36}, "V7": {"Vzz_1e21_V_per_m2": -0.91, "asymmetry": 0.82, "Vzz_axis": "at 82° to its shortest bond (to O)", "isotope": "51V", "quadrupole_coupling_size_MHz": 1.15, "highest_NQR_line_MHz": 0.229}, "V8": {"Vzz_1e21_V_per_m2": 0.67, "asymmetry": 0.43, "Vzz_axis": "at 43° to its shortest bond (to O)", "isotope": "51V", "quadrupole_coupling_size_MHz": 0.841, "highest_NQR_line_MHz": 0.177}, "O1": {"Vzz_1e21_V_per_m2": 1.1, "asymmetry": 0.93, "isotope": "17O", "quadrupole_coupling_size_MHz": 0.681, "highest_NQR_line_MHz": 0.182}, "O2": {"Vzz_1e21_V_per_m2": -0.91, "asymmetry": 0.66, "isotope": "17O", "quadrupole_coupling_size_MHz": 0.56, "highest_NQR_line_MHz": 0.157}, "O3": {"Vzz_1e21_V_per_m2": -0.36, "asymmetry": 0.33, "isotope": "17O", "quadrupole_coupling_size_MHz": 0.223, "highest_NQR_line_MHz": 0.066}, "O4": {"Vzz_1e21_V_per_m2": 0.55, "asymmetry": 0.42, "isotope": "17O", "quadrupole_coupling_size_MHz": 0.339, "highest_NQR_line_MHz": 0.099}, "O5": {"Vzz_1e21_V_per_m2": 0.41, "asymmetry": 0.86, "isotope": "17O", "quadrupole_coupling_size_MHz": 0.255, "highest_NQR_line_MHz": 0.069}, "O6": {"Vzz_1e21_V_per_m2": -1.28, "asymmetry": 0.77, "isotope": "17O", "quadrupole_coupling_size_MHz": 0.793, "highest_NQR_line_MHz": 0.218}, "F1": {"Vzz_1e21_V_per_m2": 12.3, "asymmetry": 0.19}, "F2": {"Vzz_1e21_V_per_m2": 11.1, "asymmetry": 0.34}, "F3": {"Vzz_1e21_V_per_m2": 11.1, "asymmetry": 0.2}, "F4": {"Vzz_1e21_V_per_m2": 12.2, "asymmetry": 0.22}, "F5": {"Vzz_1e21_V_per_m2": 11.6, "asymmetry": 0.33}, "F6": {"Vzz_1e21_V_per_m2": 11.1, "asymmetry": 0.24}, "F7": {"Vzz_1e21_V_per_m2": 10.9, "asymmetry": 0.04}, "F8": {"Vzz_1e21_V_per_m2": 10.4, "asymmetry": 0.15}, "F9": {"Vzz_1e21_V_per_m2": 8.91, "asymmetry": 0.06}, "F10": {"Vzz_1e21_V_per_m2": 10.9, "asymmetry": 0.31}, "F11": {"Vzz_1e21_V_per_m2": 11.8, "asymmetry": 0.3}, "F12": {"Vzz_1e21_V_per_m2": 12.1, "asymmetry": 0.11}, "F13": {"Vzz_1e21_V_per_m2": 11.7, "asymmetry": 0.3}, "F14": {"Vzz_1e21_V_per_m2": 10.8, "asymmetry": 0.16}, "F15": {"Vzz_1e21_V_per_m2": 12.3, "asymmetry": 0.15}, "F16": {"Vzz_1e21_V_per_m2": 11.1, "asymmetry": 0.25}, "F17": {"Vzz_1e21_V_per_m2": 10.4, "asymmetry": 0.16}, "F18": {"Vzz_1e21_V_per_m2": 11.4, "asymmetry": 0.37}}}, "structure": {"cell": {"a": 5.095, "b": 5.293, "c": 17.176, "alpha": 89.39, "beta": 81.5, "gamma": 61.18}, "sites": [["V", "1a", 0, 0, 0], ["V", "1a", 0.0205, 0.4969, 0.4973], ["V", "1a", 0.2963, 0.3619, 0.1223], ["V", "1a", 0.3224, 0.8676, 0.6212], ["V", "1a", 0.517, 0.7261, 0.2407], ["V", "1a", 0.5417, 0.2295, 0.747], ["V", "1a", 0.7681, 0.5902, 0.8714], ["V", "1a", 0.8086, 0.096, 0.3626], ["O", "1a", 0.1006, 0.9553, 0.2904], ["O", "1a", 0.4401, 0.5851, 0.1667], ["O", "1a", 0.4358, 0.062, 0.6651], ["O", "1a", 0.6404, 0.1911, 0.039], ["O", "1a", 0.6443, 0.3997, 0.8308], ["O", "1a", 0.6613, 0.6821, 0.5392], ["F", "1a", 0.0146, 0.8035, 0.434], ["F", "1a", 0.0214, 0.2951, 0.936], ["F", "1a", 0.0644, 0.6613, 0.0588], ["F", "1a", 0.0894, 0.1502, 0.5526], ["F", "1a", 0.1209, 0.4645, 0.7884], ["F", "1a", 0.1346, 0.1308, 0.0846], ["F", "1a", 0.1654, 0.6238, 0.5779], ["F", "1a", 0.4544, 0.7705, 0.9612], ["F", "1a", 0.46, 0.2669, 0.4514], ["F", "1a", 0.52, 0.0467, 0.1856], ["F", "1a", 0.5226, 0.532, 0.683], ["F", "1a", 0.546, 0.4298, 0.3106], ["F", "1a", 0.5572, 0.9332, 0.8145], ["F", "1a", 0.6089, 0.8944, 0.3303], ["F", "1a", 0.9482, 0.3364, 0.4079], ["F", "1a", 0.9538, 0.5152, 0.2111], ["F", "1a", 0.9582, 0.8174, 0.9113], ["F", "1a", 0.9579, 0.9953, 0.7032]], "relaxed_in": "r²SCAN+U (U = 1 eV on V)", "starting_structure": "a calculated one from the Materials Project"}, "ground_state": {"method": "r²SCAN+U", "program": "dft", "energy_above_hull_meV_per_atom": 2, "magnetic_order": "ferrimagnetic", "kind_of_order_is_decided_in_this_method": false}, "notes_on_the_results": {"notes": ["By Löwdin's projections, V3's d orbitals hold 3.08 electrons, and dxy + dx²−y² − (dxz + dyz)/2 − dz² is −0.60, with z along the axis of Vzz; V5's d orbitals hold 3.08 electrons, and dxy + dx²−y² − (dxz + dyz)/2 − dz² is −0.31, with z along the axis of Vzz; V6's d orbitals hold 3.08 electrons, and dxy + dx²−y² − (dxz + dyz)/2 − dz² is −0.77, with z along the axis of Vzz. These counts move charge from anions to cations, so they compare only between sites with like neighbours, and to about 0.03 electron. A positive imbalance makes Vzz more positive, but uneven p orbitals, which aren't counted, often outweigh it.", "Where the asymmetry is near 1, Vzz's sign and axis say little.", "The remaining notes are on the crystal's structure and ground state.", "The magnetic order is undecided, since the lowest states are too close to rank with confidence.", "The electrons with a U may settle in several states, and this is the lowest that a search found in this cell."]}, "run_times": {"this_property": ["r²SCAN+U single point with electric field gradients (32 atoms, 112 k-points, spin-polarised): 4.5 min on 16 vCPUs (Intel Xeon).", "r²SCAN+U single point (32 atoms, 112 k-points, spin-polarised): 4.8 min on 16 vCPUs (Intel Xeon).", "Together these used 2.5 vCPU-hours."]}}